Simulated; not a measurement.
{"formula": "CuAsTeO6", "space_group": "P-31c", "property": "band gap", "method": {"name": "HSE06, without phonons or spin–orbit coupling, but for the values that name the coupling", "program": "dft", "known_error": "In our tests on 80 compounds of Cu or Ag, HSE06 missed the measured gap by 0.35 eV on average, and was usually too narrow."}, "notes": ["The change that spin–orbit coupling makes to the gap is from HSE06 made self-consistent with it.", "The remaining notes are on the crystal's structure and ground state.", "r²SCAN binds monovalent Cu in oxides too weakly against divalent Cu and the metal, by about 0.1 eV for each Cu atom in our test against measurement. So it makes Cu₂O unstable against CuO and Cu, though the real one is stable.", "r²SCAN puts Cu's and Ag's filled d levels too high, so such a compound's gap is typically 0.8 to 1.5 eV too narrow, and can close."], "caution": "Some of these results are doubtful; see the notes after them.", "values": {"band_gap_eV": 0.3, "gap_type": "direct", "valence_top_at": "Γ", "conduction_bottom_at": "Γ", "least_direct_gap_eV": 0.3, "band_gap_with_spin_orbit_eV": 0.28, "least_direct_gap_with_spin_orbit_eV": 0.28}, "structure": {"cell": {"a": 5.013, "c": 9.336}, "sites": [["Cu", "2b", 0, 0, 0], ["As", "2c", "1/3", "2/3", 0.25], ["Te", "2d", "2/3", "1/3", 0.25], ["O", "12i", 0.0147, 0.3721, 0.1381]], "relaxed_in": "r²SCAN", "starting_structure": "a calculated one from the Alexandria database"}, "ground_state": {"method": "r²SCAN", "program": "dft", "energy_above_hull_meV_per_atom": 108, "band_gap_eV": 0.0, "band_gap_with_spin_orbit_eV": 0.0, "magnetic_order": "none"}, "notes_on_the_results": {"notes": ["In so narrow a gap the coupling may have inverted the bands, which this calculation doesn't check."]}, "run_times": {"this_property": ["HSE06 single point with band energies, 2 runs (18 atoms, 75 k-points): 41 s (bands at 3 k-points) and 50 s (bands at 10 k-points) on 16 vCPUs (AMD EPYC).", "HSE06 single point (18 atoms, 75 k-points): 19 s on 16 vCPUs (AMD EPYC).", "HSE06+SOC single point with band energies, 2 runs (18 atoms, 75 k-points): 3.4 min (bands at 3 k-points) and 3.5 min (bands at 2 k-points) on 32 vCPUs (AMD EPYC).", "Together these used 4.1 vCPU-hours."]}}